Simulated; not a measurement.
{"formula": "Ca2VH6", "space_group": "Fm-3m", "property": "band gap", "method": {"name": "HSE06, without phonons or spin–orbit coupling", "program": "dft", "known_error": "In our tests on 44 magnetic insulators of 3d metals, HSE06 missed the measured gap, mostly an edge of absorption, by 0.7 eV on average, and was usually too wide."}, "notes": ["Whether the gap is direct is judged in the zone of the magnetic cell, which is 4 times as large as the crystal's primitive cell and folds its bands.", "HSE06 can open a false gap in a magnetic chalcogenide, pnictide or intermetallic compound of V, Cr, Fe, Co or Ni that is really a metal, or make a real gap far too wide: in one of our tests three times the measured one.", "Excitations within a partly filled d shell can absorb light far below this gap.", "The remaining notes are on the crystal's structure and ground state.", "r²SCAN can choose the wrong magnetic order, or give one to a crystal that really has none."], "structure": {"cell": {"a": 7.294}, "sites": [["Ca", "8c", 0.25, 0.25, 0.25], ["V", "4a", 0, 0, 0], ["H", "24e", 0.2455, 0, 0]], "relaxed_in": "r²SCAN", "starting_structure": "a calculated one from the Alexandria database"}, "values": {"band_gap_eV": 3.01, "gap_type": "direct", "least_direct_gap_eV": 3.01}, "ground_state": {"method": "r²SCAN", "program": "dft", "energy_above_hull_meV_per_atom": 4, "band_gap_eV": 1.91, "magnetic_order": "antiferromagnetic"}, "run_times": {"this_property": ["HSE06 single point with band energies (36 atoms, 16 k-points, bands at 2 k-points, spin-polarised): 42 s on 16 vCPUs (Intel Xeon)."]}}